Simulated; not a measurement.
{"film": "NbSi2", "face": "NbSi₂(10-12)", "precursor": "Nb(N(CH3)2)5", "co_reactants": ["SiCl4", "H2"], "about": "A calculated cycle of thermal atomic layer deposition (ALD), in growth on one face of the film itself, so it says nothing of nucleation on another material. Its values are calculated, and use a measurement only where they say so. The precursor and the process may never have been tried, and volatility wasn't calculated. * marks an adsorbed species, (g) a gas and (s) a solid. Formulas show which atoms are joined, and no multiple bonds.", "caveat": "In rev-vdW-DF2's tests of this slab with Cl, CO and an adatom, a finer k-mesh than the energies' moved an energy of adsorption by up to 0.006 eV (0.5%), a wider cell (where the site was the same) by 0.01 eV (1.0%), and more held layers by 0.03 eV (2.5%), where the percentages are of those energies' mean size.", "series": ["Thermal ALD on NbSi₂(10-12) with SiCl4 and then H2, in which the metal's precursor changes", "Thermal ALD on NbSi₂(10-12) from Nb(N(CH3)2)5, in which the co-reactant changes", "Thermal ALD from Nb(N(CH3)2)5 and SiCl4 and then H2, in which the film or its face changes"], "conditions": "Nb(N(CH3)2)5 at 10 Pa for 2 s, then SiCl4 at 100 Pa for 10 s, then H2 at 100 Pa for 10 s, each followed by 5 s in vacuum.", "method": {"slab": "The slab was cut from the crystal at rev-vdW-DF2's lattice (a = 4.810, c = 6.607 Å), and is 7.6 Å thick, with its lowest 52% of atoms held and Si outermost. In rev-vdW-DF2 it had the lowest surface energy, by only 1 to 3%, of 24 endings of 6 low-index faces that aren't polar, each in its smallest cell, at chemical potentials midway between those of the film's equilibria with its two neighbouring solids.", "dft": "Plane-wave PAW DFT in our DFT code. Each adsorbed fragment and each step was calculated alone on a slab about 11 to 14 Å wide. Learned potentials proposed poses and paths, and rev-vdW-DF2 gave the structures and the adsorbates' harmonic vibrations. r²SCAN+rVV10, optB88-vdW and RPBE are single points on those. optB88-vdW is close kin to rev-vdW-DF2, so their agreement shows little. RPBE has no dispersion, and can leave a molecule unbound on those structures, which acts as a false barrier to its landing, so its kinetics means little for bulky precursors.", "network": "The steps were listed by rule: the loss of each ligand, the scissions of small fragments, chosen transfers of H and of ligands, and the ways to volatile products. A step outside that list may be faster. A metal complex or silane that any of our cycles doses is taken only in the pose in which it lands, even where a step makes it on the face. Some have a form that is lower by 0.2 to about 2 eV, so such a step can be far too slow. A larger ligand breaks down only by the one or two routes that a rough search with the learned potential PET-MAD found easiest, and takes H in one order. That choice matters: for one Ru precursor, adding other cycles' carbon fragments cut the growth 7 to 600 times, and the precursor's own deposition thousands of times.", "rates": "Harmonic transition-state theory, on the adsorbates' own modes less a saddle's lowest, with those under 50 cm⁻¹ raised to that, and ideal gases with their full entropy. There's no tunnelling, and equivalent paths count once. Diffusion and a molecule's landing in its adsorbed state are assumed to have no barrier. An atom joins or leaves a solid, with no barrier, as a bare adatom. On a flat face a lone one usually lies well above the solid, so the last ligand may leave more easily at a real step or island. A metal atom can also do so with one of the face's O, as at a kink, and in a further run with one halogen. Either can give etching, which may or may not be real. Where DFT's layers of a compound film's own elements, or of Al or Zn, gather into islands, atoms also pass straight between those and the solids, which can speed etching as well as growth, though a step's values are a lone adatom's. Other atoms first have to leave theirs.", "simulation": "Our own mean-field rate equations, with 15 sites a nm² and nothing fitted to measurements, ran from the clean face for up to 100 cycles. Residues can go on building up for thousands, so even a growth that isn't marked as still changing may later fall, or stop. By-products never return, one with a metal, Si or B but no C or H leaves no faster than its vapour pressure in that functional allows (where it isn't also a reactant, and the calculated solids and 100 Pa of O2 can make it up; RPBE's is often many powers of ten above the others', and can give false etching), and the face keeps its structure. In a cycle, residues stay on top and block the face, and a solid that their chemical potentials favour is only noted. The precursor was also run by itself, on the steps that all its cycles on this face share, and once more with its metal's carbides, nitrides, oxides and phosphides free to grow and one atomic layer of the film within reach. Any carbon of its own can also become graphite, with no barrier, in a third such run, and in no other. In those three its own O, and its N except on a nitride, are crowded as its other fragments are. No other solid has a surface of its own, so the model can miss the growth of an oxide that ends a real window. The cycles ended sooner only where they repeated exactly, or were very slow to integrate. Any others are marked as still changing if their deposit varied by over 5% plus 0.005 atoms a nm² in the last 30, unless they swing. A swing's mean can depend on the time steps. The metal and each calculated compound of the film's two elements can grow, with no barrier to nucleation or to mixing, though a bare metal atom reaches a compound only through its pure solid, and one atomic layer of the earlier film can react in each cycle, or in the whole of a reactant's run by itself. Many windows rest on that depth. Si or B that nothing takes up stays adsorbed, so its dose limits itself by assumption. Bare foreign adatoms that are under 1e-20 a site name no solid, unless the face also holds islands of them, or bare carbon chains.", "crowding": "A fragment's binding weakens as in DFT's layers of it, or of one with the same two or more atoms other than H, and steeply beyond the densest, which a small cell can make too sharp for a large ligand. Any other, and NH3, is raised by the layer's spreading pressure times its van der Waals footprint, and if it's volatile by at most its binding. Any attraction in DFT's layers is left out, unless single atoms gather into islands. A gas with a calculated vapour pressure counts as volatile above 1e-4 Pa, a sharp switch that can itself start or stop the growth. Only this cycle's own layers lend their curves, so another cycle on this face may crowd the same fragment differently. A molecule that may lie on top of the layer takes almost no room, so one that evaporates slowly can pile up past a layer. A metal complex's saddle is raised as its reactants are, and any other by the mean of its two sides. There are no hydrogen bonds between unlike species, so NH3 and H2O are hindered too much. In 5678 of our rev-vdW-DF2 calculations of a fragment or a saddle in a layer of another, made after this rule was chosen, the mean rise was 0.52 eV, and 0.80 eV by this rule, whose mean error was 0.50 eV (77% of the rises' mean size). 40% of those layers were of O, CO, Cl or F, and 75% on pure metals. A full layer can jam, since a step's products need their whole size in it, which can give a false lack of growth. Growth can be very sensitive to those sizes: making one residue 7% smaller cut one cycle's a hundredfold, and giving fragments that differ only in H their own sizes, in place of one, moved some onsets by over 200 K, in several functionals alike. The model also assumes that H crowds only H, that bare metal atoms crowd only each other, that a co-reactant's own O, N, halogen, Si, B, Al or Zn species crowd only each other (but for O beside a halide or oxide precursor), and that all the rest crowd each other. In DFT's layers those groups do crowd each other. The assumption stands in for a real layer's defects and for reactions on top of it, so the groups' amounts can add up to more than a real face holds. One further run has a single group. Where a layer was calculated in two cells, and its lone fragment binds more strongly in the wider one than in the narrower, that gain is left out, as is any smaller repulsion."}, "checks_against_measurements": ["This model missed our pass mark against published processes (70% of each outcome right, and temperatures within 50 K, better than guessing their median and 75% in order). So did an earlier version, whose cases guided its changes. It ran at its own doses, on flat faces, and is fitted to no case, but wasn't built blind to any. Growth counted, self-limited or not, at any temperature that the paper tried, unless one foreign solid stayed favoured. The figures are rev-vdW-DF2's. Its new cases are too few for a pass. Of 6 processes that grew the metal, it grew it in 3, but all of those are just old cases with one more dose. In 6 that grew an oxide or a nitride, it grew no metal, but nothing else either. For 7 precursors, its temperatures of decomposition were a mean 219 K from the published ones (42% of the absolute temperature; +162 K with its sign), or 120 K (23%; +40 K) if their carbon can become graphite, against 85 K for guessing their median. Many of the published ones are only upper bounds, and one is disputed. On the old cases, which are no test of the changes, it grew the metal in 19 of the 24 that did (RPBE in 4, and rev-vdW-DF2 in 2 if every adsorbate crowds every other), and wrongly in 3 of the 11 that didn't. It was off by 78 K (16%; +58 K) in 18 lowest reported temperatures of growth, against 47 K for guessing, and by 267 K (50%; +255 K) in 8 of decomposition, or 126 K (24%; +37 K) with graphite, against 86 K. Temperatures outside 50 to 650 °C count as those ends, and without graphite 9 of the 15 precursors didn't decompose below 650 °C. Most of the processes that grew the metal burn the ligands of Ru, Rh or Ir, and none confirms the model's growth from a chloride, or of a silicide or an aluminide.", "Against the tabulated enthalpies of 26 whole reactions of 12 precursors (halides, carbonyls and RuO₄), for each molecule of precursor, the mean absolute error was 1.57 eV (47% of the mean size) in rev-vdW-DF2, 1.59 (47%) in r²SCAN+rVV10, 1.94 (57%) in optB88-vdW and 1.76 (52%) in RPBE. Every one was too far uphill in every method, so the methods' spread doesn't show this error. VASP repeated three of them in all but RPBE, and was a further 0.05 to 0.36 eV uphill (2% to 13% of the error). In rev-vdW-DF2, 93 differences between them of over 0.3 eV (5.1 on average) were 15% off, and 95% had the right sign. So rev-vdW-DF2 missed our pass mark (0.5 eV and 15%). For 3 that burn two precursors' ligands, the mean absolute error was 5.53 eV (8.9% of the mean size) in rev-vdW-DF2, 4.46 (7.1%) in r²SCAN+rVV10, 5.67 (9.1%) in optB88-vdW and 4.88 (7.8%) in RPBE. So rev-vdW-DF2 missed our pass mark (the same).", "Against 15 barriers of small molecules on Ru, Rh, Ir and NiAl, derived from measurements (three are those of functionals that match molecular beams, one of them RPBE), the mean absolute error was 0.41 eV (46% of the mean size) in rev-vdW-DF2, 0.50 (55%) in r²SCAN+rVV10, 0.35 (39%) in optB88-vdW and 0.16 (18%) in RPBE. On average rev-vdW-DF2 put the 7 from the gas 0.56 eV (77%) too low, the 5 splittings on the surface 0.29 eV (31%) too low and the 3 recombinations 0.28 eV (22%) too high. In rev-vdW-DF2, 29 differences between them of over 0.2 eV (0.87 on average) were 58% off, and 86% had the right sign. So rev-vdW-DF2 missed our pass mark (0.2 eV and 25%, with differences under 50% off and 85% right in sign). RPBE met it. Trends between faces are barely tested. No measured case had a halogen, a precursor or a large ligand, or was on Mo or a silicide.", "Against 9 binding energies of H, O and small molecules on Ru, Rh and Ir, derived from measurements, the mean absolute error was 0.33 eV (29% of the mean size) in rev-vdW-DF2, 0.49 (43%) in r²SCAN+rVV10, 0.33 (29%) in optB88-vdW and 0.29 (25%) in RPBE. In rev-vdW-DF2, all of them were too strong. RPBE's error is mostly that of NH₃ and two alkanes, which it binds too weakly or not at all. In rev-vdW-DF2, 7 differences between them of over 0.2 eV (0.61 on average) were 25% off, and 100% had the right sign. So rev-vdW-DF2 missed our pass mark (0.2 eV and 25%, with differences under 50% off and 85% right in sign). Trends between faces are barely tested. No measured case had a halogen, a precursor or a large ligand, or was on Mo or a compound."], "this_network": {"fragments": 78, "steps": {"with a saddle": 119, "with an estimated top": 1, "dropped, since a fragment of theirs falls apart by itself": 1}, "layers": 18}, "how_steps_are_given": "Each functional's list is the reaction energy and the barrier (electronic, in eV), and log10 of the rate constant per second at 200, 300 and 400 °C. All are for the bare face, and count from reactants that lie apart, so crowding changes them. A rate is the constant times each reactant's coverage, and a landing's is for one site at its dose's pressure. The bonds and the prefactor are rev-vdW-DF2's, and the prefactor goes with the electronic barrier at 300 °C. The lists of fastest steps rank only scissions, chosen transfers and desorption, and not additions or most other reverse steps, which may be faster.", "cycle": {"simulation": "rev-vdW-DF2's at 400 °C", "outcome": "self-limited growth, with solid C favoured", "its last cycle's balance for each Nb atom, to two figures, without traces but with side reactions, which an endless supply of gas can make huge": "Nb(N(CH3)2)5(g) + 3.3 SiCl4(g) → NbSi2(s) + 0.77 CH3NCH2(g) + 1.3 SiCl2(g) + 1.7 C2H4(g) + 0.38 C2H2(g) + 4.2 HCN(g) + 1.7 H2(g) + 0.086 CH4(g) + 11 HCl(g)", "route": "One closed route along that cycle's net flows, for one unit of NbSi2. Others run beside it, so its net reaction needn't be the balance.", "net": {"reaction": "Nb(N(CH3)2)5(g) + 2 SiCl4(g) + 3/2 H2(g) → NbSi2(s) + 5 CH3NCH2(g) + 8 HCl(g)", "electronic energy, and free energy at 200, 300 and 400 °C with each gas at 1 bar, in eV": {"rev-vdW-DF2": [10.84, 3.67, 2.35, 1.04], "r²SCAN+rVV10": [11.95, 4.78, 3.46, 2.14], "optB88-vdW": [11.63, 4.46, 3.14, 1.82], "RPBE": [8.64, 1.46, 0.15, -1.17]}, "agreement": "The functionals agree on the sign at 300 °C, where they differ by up to 3.31 eV, or 145% of its mean size.", "by_other_methods": {"about": "Enthalpy at 298 K, partly from measurement. The gases and the solid's free atoms are in each method, in Gaussians, with rev-vdW-DF2's vibrations. The atoms condense by their elements' measured enthalpies of sublimation (CRC Handbook, 2000), and a compound forms from its elements in rev-vdW-DF2. It has no spin–orbit coupling, whose lowering of a heavy atom would put deposition further downhill. No rate or simulation uses it. Against the tabulated enthalpies of 12 reductions of gaseous halides and oxides by H₂, the mean absolute error was 0.46 eV (20% of the mean size) in ωB97M-V, 0.55 (23%) in ωB97M(2) and 0.35 (15%) in CCSD(T). So ωB97M-V missed our pass mark (0.5 eV and 15%). On the 26 reactions by which the slabs' methods were checked, the mean absolute error was 0.72 eV (21% of the mean size) in ωB97M-V, 0.85 (25%) in ωB97M(2) and 0.32 (9.4%) in CCSD(T). On the 3 that burn ligands, the mean absolute error was 1.68 eV (2.7% of the mean size) in ωB97M-V, 1.68 (2.7%) in ωB97M(2) and 0.32 (2.1%) in CCSD(T) (on the 1 that gave a value). No scored case had Rh or Ir.", "enthalpy_at_25_°C_eV": {"CCSD(T)": 9.53, "ωB97M-V": 9.52, "ωB97M(2)": 9.81}}}, "doses": [{"dose": "Nb(N(CH3)2)5", "sum": "Nb(N(CH3)2)5(g) + 2 Si* → NbSi2(s) + 5 CH3NCH2(g) + 5/2 H2(g)", "steps": [{"step": "Nb(N(CH3)2)5(g) → Nb(N(CH3)2)5*", "rev-vdW-DF2": [-0.97, 0.0, 3.7, 3.6, 3.6], "r²SCAN+rVV10": [-1.0, 0.0, 3.7, 3.6, 3.6], "optB88-vdW": [-1.18, 0.0, 3.7, 3.6, 3.6], "RPBE": [0.63, 0.63, -9.2, -7.8, -6.8]}, {"step": "Nb(N(CH3)2)5* → Nb(CH3NCH2)(N(CH3)2)4* + H*", "rev-vdW-DF2": [-0.88, 0.3, 11.5, 11.8, 12.1], "r²SCAN+rVV10": [-1.14, 0.23, 12.2, 12.5, 12.7], "optB88-vdW": [-0.7, 0.35, 10.9, 11.4, 11.8], "RPBE": [0.17, 0.17, 7.7, 7.9, 8.2], "bonds_at_the_saddle": "C–H 1.52 Å", "log10_prefactor": 14.5}, {"step": "Nb(CH3NCH2)(N(CH3)2)4* → Nb(N(CH3)2)4* + CH3NCH2*", "rev-vdW-DF2": [-1.29, 0.74, 5.3, 6.7, 7.6], "r²SCAN+rVV10": [-1.33, 0.64, 6.3, 7.5, 8.3], "optB88-vdW": [-1.24, 0.76, 5.1, 6.5, 7.5], "RPBE": [-1.2, 0.85, 4.1, 5.7, 6.8], "bonds_at_the_saddle": "Nb–C 2.70 Å", "log10_prefactor": 13.1}, {"step": "Nb(N(CH3)2)4* → Nb(N(CH3)2)3* + N(CH3)2*", "rev-vdW-DF2": [-2.06, 0.31, 9.6, 10.2, 10.6], "r²SCAN+rVV10": [-2.14, 0.35, 9.2, 9.9, 10.3], "optB88-vdW": [-1.91, 0.32, 9.5, 10.1, 10.6], "RPBE": [-2.11, 0.43, 8.4, 9.2, 9.7], "bonds_at_the_saddle": "Nb–N 2.94 Å", "log10_prefactor": 12.9}, {"step": "Nb(N(CH3)2)3* → Nb(N(CH3)2)2* + N(CH3)2*", "rev-vdW-DF2": [-0.46, 2.8, 4.6, 5.8], "r²SCAN+rVV10": [-0.51, 0.99, 3.0, 4.7, 6.0], "optB88-vdW": [-0.39, 0.99, 2.9, 4.7, 6.0], "RPBE": [-0.35, 1.14, 1.4, 3.4, 4.8], "bonds_at_the_saddle": "Nb–N 3.99 Å", "log10_prefactor": 13.5}, {"step": "Nb(N(CH3)2)2* → Nb(N(CH3)2)* + N(CH3)2*", "rev-vdW-DF2": [-0.22, 0.57, 8.5, 9.5, 10.2], "r²SCAN+rVV10": [-0.26, 0.65, 7.7, 8.9, 9.7], "optB88-vdW": [-0.18, 0.57, 8.5, 9.6, 10.3], "RPBE": [-0.34, 0.39, 10.4, 11.1, 11.6], "bonds_at_the_saddle": "Nb–N 3.94 Å", "log10_prefactor": 14.6}, {"step": "Nb(N(CH3)2)* → Nb* + N(CH3)2*", "rev-vdW-DF2": [0.18, 1.05, 0.4, 2.4, 3.8], "r²SCAN+rVV10": [-0.04, 1.16, -0.7, 1.5, 3.0], "optB88-vdW": [0.2, 1.05, 0.4, 2.4, 3.8], "RPBE": [0.62, 1.29, -2.1, 0.3, 2.0], "bonds_at_the_saddle": "Nb–N 3.98 Å", "log10_prefactor": 11.7}, {"step": "N(CH3)2* → CH3NCH2* + H*", "times": "4", "rev-vdW-DF2": [0.27, 1.36, 0.0, 2.3, 3.9], "r²SCAN+rVV10": [0.28, 1.52, -1.8, 0.8, 2.6], "optB88-vdW": [0.28, 1.45, -1.0, 1.4, 3.1], "RPBE": [0.38, 1.46, -1.1, 1.4, 3.1], "bonds_at_the_saddle": "C–H 1.50 Å", "log10_prefactor": 14.2}, {"step": "CH3NCH2* → CH3NCH2(g)", "times": "5", "rev-vdW-DF2": [1.84, 1.84, -0.5, 2.7, 5.0], "r²SCAN+rVV10": [1.97, 1.97, -1.9, 1.6, 4.0], "optB88-vdW": [1.84, 1.84, -0.5, 2.7, 5.0], "RPBE": [0.87, 0.87, 9.8, 11.3, 12.3], "log10_prefactor": 18.9}, {"step": "2 H* → H2*", "times": "5/2", "note": "Its top is the highest of several saddles.", "rev-vdW-DF2": [0.68, 1.35, -0.7, 1.9, 3.7], "r²SCAN+rVV10": [0.78, 1.51, -2.5, 0.4, 2.5], "optB88-vdW": [0.68, 1.31, -0.3, 2.2, 4.0], "RPBE": [0.61, 1.27, 0.1, 2.6, 4.3], "bonds_at_the_saddle": "H–H 0.77 Å", "log10_prefactor": 13.7}, {"step": "H2* → H2(g)", "times": "5/2", "rev-vdW-DF2": [0.23, 0.23, 13.0, 13.1, 13.1], "r²SCAN+rVV10": [0.3, 0.3, 12.4, 12.8, 13.1], "optB88-vdW": [0.16, 0.16, 13.0, 13.1, 13.1], "RPBE": [0.02, 0.02, 13.0, 13.1, 13.1], "log10_prefactor": 15.1}, {"step": "Nb* → Nb(s)", "reaction_energy_eV": {"rev-vdW-DF2": -0.3, "r²SCAN+rVV10": 0.05, "optB88-vdW": -0.34, "RPBE": -0.16}}, {"step": "1/2 Nb(s) + Si* → 1/2 NbSi2(s)", "times": "2", "reaction_energy_eV": {"rev-vdW-DF2": -0.68, "r²SCAN+rVV10": -0.78, "optB88-vdW": -0.56, "RPBE": -0.66}}]}, {"dose": "SiCl4", "sum": "2 SiCl4(g) → 2 SiCl* + 6 Cl*", "steps": [{"step": "SiCl4(g) → SiCl4*", "times": "2", "rev-vdW-DF2": [-0.41, 0.0, 4.8, 4.8, 4.7], "r²SCAN+rVV10": [-0.41, 0.0, 4.8, 4.8, 4.7], "optB88-vdW": [-0.52, 0.0, 4.8, 4.8, 4.7], "RPBE": [0.22, 0.22, -0.9, -0.2, 0.3]}, {"step": "SiCl4* → SiCl3* + Cl*", "times": "2", "rev-vdW-DF2": [-1.19, 0.45, 7.6, 8.4, 9.0], "r²SCAN+rVV10": [-1.1, 0.53, 6.7, 7.7, 8.4], "optB88-vdW": [-1.06, 0.5, 7.1, 8.0, 8.6], "RPBE": [-0.57, 0.76, 4.3, 5.7, 6.6], "bonds_at_the_saddle": "Si–Cl 2.17 Å", "log10_prefactor": 12.4}, {"step": "SiCl3* → SiCl2* + Cl*", "times": "2", "rev-vdW-DF2": [-0.39, 0.12, 11.2, 11.4, 11.6], "r²SCAN+rVV10": [-0.5, 0.15, 10.9, 11.1, 11.3], "optB88-vdW": [-0.38, 0.15, 10.9, 11.1, 11.3], "RPBE": [-0.44, 0.2, 10.4, 10.8, 11.0], "bonds_at_the_saddle": "Cl–Si 2.42 Å", "log10_prefactor": 12.5}, {"step": "SiCl2* → SiCl* + Cl*", "times": "2", "rev-vdW-DF2": [-0.88, 0.21, 10.2, 10.6, 10.9], "r²SCAN+rVV10": [-0.96, 0.3, 9.2, 9.8, 10.2], "optB88-vdW": [-0.76, 0.31, 9.1, 9.7, 10.1], "RPBE": [-0.69, 0.27, 9.6, 10.1, 10.4], "bonds_at_the_saddle": "Si–Cl 2.34 Å", "log10_prefactor": 12.4}]}, {"dose": "H2", "sum": "4 H2(g) + 2 SiCl* + 6 Cl* → 8 HCl(g) + 2 Si*", "steps": [{"step": "H2(g) → H2*", "times": "4", "rev-vdW-DF2": [-0.23, 0.0, 5.5, 5.3, 5.2], "r²SCAN+rVV10": [-0.3, 0.0, 5.8, 5.7, 5.7], "optB88-vdW": [-0.16, 0.0, 4.9, 4.8, 4.7], "RPBE": [-0.02, 0.0, 3.3, 3.5, 3.6]}, {"step": "SiCl* → Cl* + Si*", "times": "2", "rev-vdW-DF2": [-0.1, 0.69, 5.3, 6.6, 7.5], "r²SCAN+rVV10": [-0.1, 0.89, 3.1, 4.8, 5.9], "optB88-vdW": [-0.16, 0.71, 5.1, 6.4, 7.3], "RPBE": [0.0, 0.83, 3.8, 5.3, 6.4], "bonds_at_the_saddle": "Si–Cl 2.62 Å", "log10_prefactor": 12.6}, {"step": "H2* → 2 H*", "times": "4", "note": "Its top is the highest of several saddles.", "rev-vdW-DF2": [-0.68, 0.67, 6.6, 7.8, 8.7], "r²SCAN+rVV10": [-0.78, 0.73, 6.0, 7.3, 8.3], "optB88-vdW": [-0.68, 0.63, 7.0, 8.2, 9.1], "RPBE": [-0.61, 0.65, 6.8, 8.0, 8.9], "bonds_at_the_saddle": "H–H 0.77 Å", "log10_prefactor": 13.7}, {"step": "Cl* + H* → HCl*", "times": "8", "rev-vdW-DF2": [1.67, 1.72, -4.6, -1.4, 0.9], "r²SCAN+rVV10": [1.86, 1.88, -6.3, -2.8, -0.3], "optB88-vdW": [1.62, 1.7, -4.4, -1.2, 1.0], "RPBE": [1.36, 1.48, -2.0, 0.8, 2.7], "bonds_at_the_saddle": "Cl–H 1.36 Å", "log10_prefactor": 13.7}, {"step": "HCl* → HCl(g)", "times": "8", "rev-vdW-DF2": [0.23, 0.23, 11.8, 12.1, 12.3], "r²SCAN+rVV10": [0.23, 0.23, 11.9, 12.1, 12.3], "optB88-vdW": [0.27, 0.27, 11.4, 11.8, 12.0], "RPBE": [-0.02, 0.0, 13.0, 13.1, 13.1], "log10_prefactor": 14.1}]}]}, "competing_reactions": {"fastest_steps_of_each_reactant_and_ligand": {"Nb(N(CH3)2)5*": [{"step": "Nb(N(CH3)2)5* → Nb(CH3NCH2)(N(CH3)2)4* + H*", "values": "as above"}, {"step": "Nb(N(CH3)2)5* → Nb(N(CH3)2)5(g)", "rev-vdW-DF2": [0.97, 0.97, 8.7, 10.4, 11.5], "r²SCAN+rVV10": [1.0, 1.0, 8.4, 10.1, 11.3], "optB88-vdW": [1.18, 1.18, 6.5, 8.5, 9.9], "RPBE": [-0.63, 0.0, 13.0, 13.1, 13.1], "log10_prefactor": 18.9}, {"step": "Nb(N(CH3)2)5* + H* → Nb(N(CH3)2)4* + HN(CH3)2*", "note": "Its top is the highest of several saddles.", "rev-vdW-DF2": [-1.81, 0.5, 7.2, 8.1, 8.8], "r²SCAN+rVV10": [-2.06, 0.45, 7.7, 8.6, 9.2], "optB88-vdW": [-1.61, 0.53, 6.9, 7.8, 8.5], "RPBE": [-1.13, 0.52, 7.0, 7.9, 8.6], "bonds_at_the_saddle": "Nb–N 2.19 Å, N–H 1.65 Å", "log10_prefactor": 12.5}], "SiCl4*": [{"step": "SiCl4* → SiCl4(g)", "rev-vdW-DF2": [0.41, 0.41, 12.0, 12.5, 12.9], "r²SCAN+rVV10": [0.41, 0.41, 11.9, 12.5, 12.8], "optB88-vdW": [0.52, 0.52, 10.8, 11.6, 12.1], "RPBE": [-0.22, 0.0, 13.0, 13.1, 13.1], "log10_prefactor": 16.1}, {"step": "SiCl4* → SiCl3* + Cl*", "values": "as above"}], "H2*": [{"step": "H2* → H2(g)", "values": "as above"}, {"step": "H2* → 2 H*", "values": "as above"}], "N(CH3)2*": [{"step": "N(CH3)2* → CH3NCH2* + H*", "values": "as above"}]}, "the_precursor_alone": {"about": "One dose and purge of the precursor on the clean face at 400 °C, in rev-vdW-DF2's simulation.", "gases_given_off_less_taken_up_per_nm2": {"H2(g)": 6.3, "HCN(g)": 1.1, "Nb(N(CH3)2)5(g)": -0.53, "CH3NCH2(g)": 0.15, "HN(CH3)2(g)": 0.028, "C2H2(g)": 0.0056}, "left_on_each_nm2": {"Si*": 2.0, "N*": 1.3, "CHC*": 1.3, "C2*": 0.61}, "one_of_its_routes": "3/7 NbSi2(s) + Nb(N(CH3)2)5(g) → 2/7 Nb5Si3(s) + 5 CH3NCH2(g) + 5/2 H2(g)", "steps": [{"step": "Nb(N(CH3)2)5(g) → Nb(N(CH3)2)5*", "values": "as above"}, {"step": "Nb(N(CH3)2)5* → Nb(CH3NCH2)(N(CH3)2)4* + H*", "values": "as above"}, {"step": "Nb(CH3NCH2)(N(CH3)2)4* → Nb(N(CH3)2)4* + CH3NCH2*", "values": "as above"}, {"step": "Nb(N(CH3)2)4* → Nb(N(CH3)2)3* + N(CH3)2*", "values": "as above"}, {"step": "Nb(N(CH3)2)3* → Nb(N(CH3)2)2* + N(CH3)2*", "values": "as above"}, {"step": "Nb(N(CH3)2)2* → Nb(N(CH3)2)* + N(CH3)2*", "values": "as above"}, {"step": "Nb(N(CH3)2)* → Nb* + N(CH3)2*", "values": "as above"}, {"step": "N(CH3)2* → CH3NCH2* + H*", "times": "4", "values": "as above"}, {"step": "CH3NCH2* → CH3NCH2(g)", "times": "5", "values": "as above"}, {"step": "2 H* → H2*", "times": "5/2", "values": "as above"}, {"step": "H2* → H2(g)", "times": "5/2", "values": "as above"}, {"step": "Nb* → Nb(s)", "values": "as above"}, {"step": "5/7 NbSi2(s) → 1/7 Nb5Si3(s) + Si*", "times": "2", "reaction_energy_eV": {"rev-vdW-DF2": 0.27, "r²SCAN+rVV10": 0.28, "optB88-vdW": 0.15, "RPBE": 0.23}}, {"step": "1/2 Nb(s) + Si* → 1/2 NbSi2(s)", "times": "2", "values": "as above"}]}, "by_thermodynamics": {"about": "Each reactant's most favourable overall reaction by itself or with the film, whatever its rate, among the calculated solids and this network's gases, by rev-vdW-DF2's free energy at 300 °C.", "Nb(N(CH3)2)5": {"reaction": "17/4 NbSi2(s) + Nb(N(CH3)2)5(g) → 5/4 Si3N4(s) + 21/4 NbC(s) + 19/4 SiC(s) + 15 H2(g)", "electronic energy, and free energy at 200, 300 and 400 °C with each gas at 1 bar, in eV": {"rev-vdW-DF2": [-7.6, -18.1, -19.61, -21.15], "r²SCAN+rVV10": [-8.09, -18.6, -20.1, -21.64], "optB88-vdW": [-9.09, -19.6, -21.1, -22.64], "RPBE": [-3.12, -13.63, -15.13, -16.67]}, "agreement": "The functionals agree on the sign at 300 °C, where they differ by up to 5.97 eV, or 31% of its mean size."}, "SiCl4": "none", "H2": "none"}, "decomposition_in_the_gas": {"method": "Single points in Gaussian bases in our DFT code, on PBE0-D3(BJ) structures, for the single steps that a search with the learned potential OrbMol-v2 found likeliest. Saddles have transition-state theory's rates, and bonds that break without one a ceiling, from rejoining at every collision. The rates are for 10 Pa of the vapour in 100 Pa of N2, and are forward ones alone, so less is lost where the products rejoin. Surfaces, chains and routes of several steps aren't counted, and can be far faster. Against 5 measured rates of silanes' and aluminium alkyls' eliminations at high pressure, the rates were off by a mean factor of 18.1 in ωB97M-V, 19.8 in PBE0-D3(BJ) and 86.0 in r²SCAN-D4. As free-energy barriers, in ωB97M-V, 8 differences between them of over 0.2 eV (0.68 on average) were 29% off, and 100% had the right sign. So ωB97M-V missed our pass mark (tenfold, with differences under 50% off and 85% right in sign). No transition metal's rate was checked, nor the slowing at low pressure. These rates aren't in the simulation.", "Nb(N(CH3)2)5": {"fastest_at_400_°C": "Nb(N(CH3)2)5 → Nb(N(CH3)2)4 + N(CH3)2", "log10 of a ceiling on the calculated channels' forward rate per second at 200, 300 and 400 °C": {"ωB97M-V": [-1.1, 2.0, 4.5], "PBE0-D3(BJ)": [0.4, 2.9, 5.1], "r²SCAN-D4": [0.0, 2.4, 4.3], "ωB97M(2)": [-1.1, 1.4, 3.3]}}, "SiCl4": {"fastest_at_400_°C": "SiCl4 → SiCl3 + Cl", "log10 of a ceiling on the calculated channels' forward rate per second at 200, 300 and 400 °C": {"ωB97M-V": [-33.7, -25.2, -19.3], "PBE0-D3(BJ)": [-31.8, -23.6, -18.0], "r²SCAN-D4": [-31.6, -23.5, -17.9], "ωB97M(2)": [-33.3, -24.9, -19.1], "CCSD(T)": [-32.7, -24.4, -18.6]}}, "H2": {"fastest_at_400_°C": "H2 → 2 H", "log10 of a ceiling on the calculated channels' forward rate per second at 200, 300 and 400 °C": {"ωB97M-V": [-39.8, -31.6, -25.8], "PBE0-D3(BJ)": [-38.0, -30.1, -24.5], "r²SCAN-D4": [-39.4, -31.3, -25.6], "ωB97M(2)": [-39.8, -31.6, -25.8], "CCSD(T)": [-40.2, -31.9, -26.1]}}}}, "simulated_growth": {"about": "Simulated every 25 °C. Growth is the metal's atoms a nm² in the last cycle, and counts from 0.15. It's unlimited, as in chemical vapour deposition, if it's over 30 or if a dose of the precursor by itself still deposits over a quarter as much after 200 to 1,900 s of it, on the shared steps, which lack any traps or routes that this cycle's add. That deposit may then still be changing, by tenfold or more. What one reactant deposits otherwise is named at about that share, and etching is a net loss of the metal. Such rates assume an endless supply of gas. Self-limited growth needn't be saturated, since the cycle may clear the residues that stop a reactant by itself. A window is where growth is self-limited, the metal's share of the deposit is within 9 at.% of the film's, the precursor doesn't go on depositing with its residues, and no foreign solid is named. One is named only if it's favoured at the end of every dose (in unlimited growth, of the precursor's), among the elements and the incomplete set of compounds, nearly all binary, that were calculated. The face also has to hold over one atom a nm² of each of its foreign elements, even if only in whole ligands, so a solid may be favoured within a window too. Of several, the one that gains most for each of its atoms is named, though another may be more stable. All four functionals put every checked deposition from a halide, a carbonyl or RuO4 too far uphill, by about half of its enthalpy's mean size, so a lack of growth, or etching, may be false even where they agree.", "doubt": "Any metal from the precursor by itself grows at this compound face's rates, though it would soon cover the face, so such growth may be false. The precursor's carbon has no sink in the model's main runs, so any that stays shuts the face, and limits the growth by assumption. A lack of deposition by the precursor alone, or a window's upper end, is therefore no sign that it's stable. In the other limit, if its carbon can also become graphite with no barrier, which may be too easy, the precursor alone first goes on depositing at 475 °C in rev-vdW-DF2. Only bare C atoms and chains become graphite, so any other fragments can jam the face, and delay that by over 100 K. Near or below the simulated amounts of NH*, N* and Si*, DFT's layers rebuild the face or react, so their saturation is unsure, and a real face may go on reacting.", "rev-vdW-DF2": {"°C": [100, 150, 200, 250, 300, 350, 400], "Nb in a cycle": [0, 0, 0, 0.015, 0.064, 0.14, 0.21], "Si in a cycle": [0, 0, 0.021, 0.017, 0.13, 0.28, 0.41], "Nb from the precursor alone, with no sink for its carbon": [0.013, 0, 0, 0, 0.0066, 0.01, 0.029], "Nb from the precursor alone, if its residues can form solids, and its carbon graphite, with no barrier": [0.014, 0, 0.0096, 0, 0, 0.019, 0.055], "still_changing_in_the_last_cycle": "200 °C", "C left in broken ligands by its first dose": [11, 12, 11, 8.0, 5.1, 4.0, 3.8], "at_350_°C_where_the_cycles_give_no_growth": {"left_on_each_nm2": {"Si*": 3.5, "CHC*": 1.9, "Cl*": 1.0, "N*": 0.68}}}, "r²SCAN+rVV10": {"°C": [100, 150, 200, 250, 300, 350, 400], "Nb in a cycle": [0, 0, 0, 0, 0.036, 0.23, 0.52], "Si in a cycle": [0, 0, 0, 0.0089, 0.016, 0.14, 0.6], "Nb from the precursor alone, with no sink for its carbon": [0, 0.017, 0, 0, 0.018, 0.02, 0.087], "the same if its residues can form solids": [0, 0.018, 0, 0, 0, 0.025, 0.15], "Nb from the precursor alone, if its residues can form solids, and its carbon graphite, with no barrier": [0, 0.018, 0, 0.012, 0.029, 0.095, 0.21], "still_changing_in_the_last_cycle": "275 and 325 °C", "earlier_cycles_that_did_grow_where_the_last_doesn't,_if_ten_or_more": {"325 °C": 12}, "C left in broken ligands by its first dose": [6.9, 12, 13, 13, 13, 9.3, 4.9], "at_325_°C_where_the_cycles_give_no_growth": {"left_on_each_nm2": {"N*": 4.7, "Cl*": 3.8, "NH*": 0.26, "H*": 0.25}}}, "optB88-vdW": {"°C": [100, 150, 200, 250, 300, 350, 400], "Nb in a cycle": [0, 0, 0, 0.015, 0.076, 0.16, 0.32], "Si in a cycle": [0, 0, 0.022, 0.014, 0.13, 0.31, 0.48], "Nb from the precursor alone, with no sink for its carbon": [0.014, 0, 0, 0, 0.013, 0.03, 0.11], "the same if its residues can form solids": [0.015, 0, 0, 0, 0.0064, 0.073, 0.19], "Nb from the precursor alone, if its residues can form solids, and its carbon graphite, with no barrier": [0.015, 0, 0.019, 0.0079, 0.02, 0.088, 0.21], "still_changing_in_the_last_cycle": "225 °C", "C left in broken ligands by its first dose": [12, 13, 12, 13, 8.8, 4.7, 3.9], "at_325_°C_where_the_cycles_give_no_growth": {"left_on_each_nm2": {"Cl*": 3.4, "CHC*": 2.6, "Si*": 0.89, "N*": 0.67}, "most_limiting_step": "CH3NCH2* → CH3NCH2(g), in the dose and purge of Nb(N(CH3)2)5. Its barrier on the bare face is 1.84 eV. Made ten times faster both ways, it raises the growth a few cycles later from 0.12 to 0.21, the most of 27 tried that pile up no residue. Over the last 20 of 200 more cycles the mean growth is 0.21 with that haste, and 0.12 without."}}, "RPBE": {"°C": [100, 150, 200, 250, 300, 350, 400], "Nb in a cycle": [0, 0, 0, 0, 0, 0, 0], "Si in a cycle": [0, 0, 0, 0, 0, 0, 0], "Nb from the precursor alone, with no sink for its carbon": [0, 0, 0, 0, 0, 0, 0], "Nb from the precursor alone, if its residues can form solids, and its carbon graphite, with no barrier": [0, 0, 0, 0, 0, 0, 0], "C left in broken ligands by its first dose": [0, 0, 0, 0, 0, 0, 0], "at_400_°C_where_the_cycles_give_no_growth": {"left_on_each_nm2": {"Si*": 2.0}}}, "rev-vdW-DF2, if every adsorbate crowds every other": {"50 to 100 °C": "no growth of NbSi2, with solid Si3N4 favoured", "125 to 175 °C": "no growth of NbSi2, with solid NbC favoured", "200 to 275 °C": "no growth of NbSi2, with solid Si3N4 favoured", "300 °C": "no growth of NbSi2", "325 to 400 °C": "no growth of NbSi2, with solid C favoured", "425 to 450 °C": "unlimited growth, off the film's composition, with solid C favoured", "475 to 650 °C": "unlimited growth, off the film's composition, with solid Nb6C5 favoured"}, "rev-vdW-DF2, if a metal atom can join or leave the film with one halogen, as at a kink": {"50 to 75 °C": "no growth of NbSi2, with solid Si3N4 favoured", "100 to 200 °C": "no growth of NbSi2, with solid C favoured", "225 to 250 °C": "no growth of NbSi2, with solid Si3N4 favoured", "275 to 350 °C": "no growth of NbSi2, with solid C favoured", "375 to 450 °C": "self-limited growth, with solid C favoured", "475 °C": "self-limited growth, off the film's composition, with solid NbC favoured; the precursor by itself deposits more if its residues can form NbC", "500 °C": "unlimited growth, off the film's composition, with solid Nb6C5 favoured; the precursor by itself deposits more if its residues can form NbC", "525 °C": "unlimited growth, off the film's composition, with solid NbC favoured; the precursor by itself deposits more if its residues can form NbC", "550 °C": "unlimited growth, off the film's composition, with solid Nb6C5 favoured; the precursor by itself deposits more if its residues can form NbC", "575 °C": "no growth of NbSi2, with solid NbC favoured; the precursor by itself deposits more if its residues can form NbC", "600 to 625 °C": "etching, with solid NbC favoured; the precursor by itself deposits more if its residues can form NbC", "650 °C": "etching; the precursor by itself deposits more if its residues can form NbC"}}, "one_simulated_cycle": {"about": "Cycle 93 of rev-vdW-DF2's simulation at 400 °C, on each nm². Only the largest amounts are given.", "doses": [{"dose": "Nb(N(CH3)2)5", "gases_given_off_less_taken_up": {"H2(g)": 2.2, "HCN(g)": 0.6, "Nb(N(CH3)2)5(g)": -0.21, "CH3NCH2(g)": 0.16, "C2H2(g)": 0.011, "HCl(g)": 0.0095}, "left_after_its_purge": {"Si*": 3.2, "CHC*": 2.0, "C2*": 0.77, "N*": 0.31, "Cl*": 0.1}, "change_in_solids": {"NbSi2(s)": 0.2}}, {"dose": "SiCl4", "gases_given_off_less_taken_up": {"SiCl4(g)": -0.68, "SiCl2(g)": 0.27, "HCl(g)": 0.13, "H2(g)": 0.12, "HCN(g)": 0.12}, "left_after_its_purge": {"Si*": 2.9, "CHC*": 1.5, "Cl*": 1.5, "C2*": 1.2, "SiCl*": 0.65, "N*": 0.18}, "change_in_solids": {}}, {"dose": "H2", "gases_given_off_less_taken_up": {"HCl(g)": 2.0, "H2(g)": -2.0, "C2H4(g)": 0.35, "HCN(g)": 0.15, "C2H2(g)": 0.066, "CH4(g)": 0.018}, "left_after_its_purge": {"Si*": 3.6, "CHC*": 1.6, "C2*": 0.58, "Cl*": 0.11, "CH*": 0.1}, "change_in_solids": {}}]}, "simulated_window_up_to_400_°C": {"rev-vdW-DF2": "none", "r²SCAN+rVV10": "none", "optB88-vdW": "none", "RPBE": "none", "agreement": "No functional has one.", "rev-vdW-DF2, if every adsorbate crowds every other": "none", "rev-vdW-DF2, if a metal atom can join or leave the film with one halogen, as at a kink": "none", "self-limited growth, without the window's other conditions": {"rev-vdW-DF2": "375 to 400 °C", "r²SCAN+rVV10": "350 to 400 °C", "optB88-vdW": "350 °C", "RPBE": "none"}}}